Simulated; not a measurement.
{"formula": "Ce3PuO4Cl4", "space_group": "P4mm", "property": "Bader charges", "method": {"name": "r²SCAN+U (U = 1 eV on Ce and 1 eV on Pu), with Bader's analysis of the density", "program": "our DFT code", "known_error": "In our tests on over 100 crystals, our DFT code's and VASP's mean charges of an element differed by 0.01 e in the median, and by about 0.3 e at most, in perchlorates, where our DFT code's match a calculation with all the electrons."}, "notes": ["A Bader charge is not an oxidation state: in a salt it's usually smaller, and in an alloy it also counts how the atoms share the space.", "Our own script averages the atoms' charges, and gives any maximum of the density on a bond between two like atoms of a non-metal or metalloid to those atoms.", "The values leave out spin–orbit coupling.", "The remaining notes are on the crystal's structure and ground state.", "In our tests on UO₂, CeO₂ and CeF₃, the gap in r²SCAN+U was about 1 to 3 eV too narrow (against the measured gaps in Chen and Kaltsoyannis, J. Phys. Chem. C 126, 11426, 2022; Lukens et al., Chemical Science, 2023; and Itoh et al., Journal of Luminescence, 2009).", "r²SCAN+U can choose the wrong magnetic order, or give one to a crystal that really has none."], "caution": "The crystal's structure or ground state is in some doubt; see the notes after the results.", "values": {"mean_charges_e": {"Ce": 2.12, "Pu": 2.11, "O": -1.33, "Cl": -0.78}, "mean_basin_volumes_Å3": {"Ce": 18.3, "Pu": 18.8, "O": 12.4, "Cl": 26.1}}, "structure": {"cell": {"a": 4.064, "c": 13.78}, "sites": [["Ce", "1a", 0, 0, 0], ["Ce", "1a", 0, 0, 0.4974], ["Ce", "1b", 0.5, 0.5, 0.6723], ["Pu", "1b", 0.5, 0.5, 0.1738], ["O", "2c", 0.5, 0, 0.0871], ["O", "2c", 0.5, 0, 0.5846], ["Cl", "1a", 0, 0, 0.269], ["Cl", "1a", 0, 0, 0.7694], ["Cl", "1b", 0.5, 0.5, 0.3992], ["Cl", "1b", 0.5, 0.5, 0.9022]], "relaxed_in": "r²SCAN+U (U = 1 eV on Ce and 1 eV on Pu)", "starting_structure": "a calculated one, made by putting other elements into a structure from the Materials Project or the Crystallography Open Database and relaxing it with the learned potential PET-OMat"}, "ground_state": {"method": "r²SCAN+U", "program": "our DFT code", "energy_above_hull_meV_per_atom": 1, "magnetic_order": "ferromagnetic", "kind_of_order_is_decided_in_this_method": false}, "notes_on_the_results": {"notes": ["The remaining notes are on the crystal's structure and ground state.", "The ground state's moments on plutonium are the spins alone, without the orbital moments that spin–orbit coupling brings. The real moments on plutonium, and their order, may be quite different, or they may vanish.", "The magnetic order is undecided, since the lowest states are too close to rank with confidence.", "An order of the f orbitals strains the crystal by up to 0.2% and shifts atoms by up to 0.03 Å, which is averaged out in the structure that is given."]}, "run_times": {"this_property": ["Our DFT code, r²SCAN+U single point with Bader charges (12 atoms, 168 k-points, spin-polarised): 2.1 min on 16 vCPUs (Intel Xeon)."]}}